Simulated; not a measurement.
{"material": "amorphous BeO on GaAs", "family": "amorphous insulators on silicon, germanium and other cubic channels", "design": {"channel": "GaAs", "host": "Be", "guest": null, "share": 0.5, "nitrogen": 0}, "what": "one periodic stack of amorphous BeO and GaAs(001), with two interfaces", "formula": "Be96Ga48As40O108", "method": "A stack is periodic, with two abrupt interfaces on GaAs(001), and has no native oxide, interlayer, hydrogen or fixed charge. Both of the channel's faces end in Ga. The insulator has just enough extra anions to take the electrons of the faces' cut bonds. The insulator was melted and quenched between the faces by the learned potential PET-MAD, with every mass set to 25 u, under restraints that keep the channel whole, its back bonds free of anions, the anions apart and the film unpolarised. Then r²SCAN relaxed it for up to about eight steps at one k-point, with the channel's inner planes held, and lined up the two sides by the potentials at their atoms. The insulator's edges are medians over 6 cells of the glass alone, which PET-MAD quenched and r²SCAN relaxed. They are from PBE0 with 1/ε∞ of exact exchange, in one snapshot of PET-MAD's zero-point and 300 K vibrations. The channel's edges are HSE06's at r²SCAN's lattice, with the valence edge raised as spin–orbit coupling raises r²SCAN's. The code is our DFT code, but for the channel's lattice and spin–orbit shift and the glass's ε∞, which are VASP's.", "check_against_measurements": {"summary": "This method failed its check, against internal photoemission from one group on 12 channels and photoemission from seven groups on silicon. Between channels, a change in the insulator's conduction edge over the channel's valence edge was 0.68 eV off (root mean square), where 0.5 was allowed and predicting no change gives 0.70. A change of insulator was 0.69 eV off for electrons, against 0.64, and 0.87 for holes, against 0.92. Without silica, both were about twice as far off as predicting no change. Against internal photoemission, the conduction edges of insulators other than silica lay 0.5 eV too low on silicon, on average, and 0.5 eV too high on germanium. Barriers for holes were 0.7 eV too high on average, and Al₂O₃'s and HfO₂'s on silicon 0.9 to 2.3 eV too high. Nine of the alloy channels weren't compared, SiGe among them. The channel's gap, which the barrier for electrons subtracts, is unchecked, as are the density, the permittivity and the bonds.", "properties": {}}, "caveats": ["The potential feels no long-range field, and it sets where the ions near the interface end up, and so the interface's dipole. Melting eight pairs again in r²SCAN moved their mean barriers by up to 0.7 eV, and the standard errors leave that out.", "A stack has a gap if r²SCAN gives it over 0.3 eV at its one k-point. The others are averaged in, and the mean is unsound if they are the majority.", "By our own rule, a cell is partly crystallised if its cations' strongest Bragg peak is over half a perfect crystal's. Glassy ones have 0.15 to 0.4 of it, and some lie between.", "The hybrid's gaps of these glasses can miss those of real films by about 2 eV either way. Silica's is 9.9 eV against a measured 8.9 (Afanas'ev and Stesmans, 2000)."], "this_stack": {"electron_barrier_ev": 3.216, "hole_barrier_ev": 3.887, "r2scan_gap_at_one_k_point_ev": 1.832}, "mean_of_all_stacks": {"electron_barrier_ev": 3.435, "hole_barrier_ev": 3.668, "percent_with_a_gap": 100.0}, "partly_crystallised": false, "strongest_bragg_peak_of_the_cations": 0.139, "mean_atom_of_the_channel_faces": {"bonds_to_insulator_anions": 2.0, "bonds_to_insulator_cations": 0.062, "bonds_along_the_face": 0.0, "share_with_under_four_bonds": 0.0}, "largest_force_left_ev_angstrom": 0.245, "quench_ps": 14.7, "structure_from_learned_potential": {"lattice_angstrom": [[11.336, 0.0, 0.0], [0.0, 11.336, 0.0], [0.0, 0.0, 31.081]], "sites_fractional": [["Ga", 0.9748, 0.0274, 0.4558], ["Ga", 0.2468, 0.2829, 0.4531], ["Ga", 0.991, 0.4775, 0.4518], ["Ga", 0.2561, 0.7665, 0.4521], ["Ga", 0.469, 0.9925, 0.4625], ["Ga", 0.7746, 0.2721, 0.4555], ["Ga", 0.4922, 0.465, 0.4632], ["Ga", 0.7783, 0.7899, 0.4547], ["As", 0.1258, 0.3844, 0.4026], ["As", 0.3691, 0.1316, 0.414], ["As", 0.1188, 0.8913, 0.4127], ["As", 0.3811, 0.6209, 0.4154], ["As", 0.6295, 0.3794, 0.4111], ["As", 0.865, 0.1346, 0.4045], ["As", 0.621, 0.887, 0.4146], ["As", 0.8765, 0.6305, 0.4128], ["Ga", 0.0022, 0.2514, 0.3621], ["Ga", 0.2511, 0.004, 0.3658], ["Ga", 0.0028, 0.7536, 0.3662], ["Ga", 0.259, 0.5088, 0.3636], ["Ga", 0.5024, 0.2499, 0.3667], ["Ga", 0.7449, 0.9981, 0.3636], ["Ga", 0.502, 0.7495, 0.3677], ["Ga", 0.7504, 0.5066, 0.3653], ["As", 0.125, 0.125, 0.3192], ["As", 0.375, 0.375, 0.3192], ["As", 0.125, 0.625, 0.3192], ["As", 0.375, 0.875, 0.3192], ["As", 0.625, 0.125, 0.3192], ["As", 0.875, 0.375, 0.3192], ["As", 0.625, 0.625, 0.3192], ["As", 0.875, 0.875, 0.3192], ["Ga", 0.0, 0.0, 0.2736], ["Ga", 0.25, 0.25, 0.2736], ["Ga", 0.0, 0.5, 0.2736], ["Ga", 0.25, 0.75, 0.2736], ["Ga", 0.5, 0.0, 0.2736], ["Ga", 0.75, 0.25, 0.2736], ["Ga", 0.5, 0.5, 0.2736], ["Ga", 0.75, 0.75, 0.2736], ["As", 0.125, 0.375, 0.228], ["As", 0.375, 0.125, 0.228], ["As", 0.125, 0.875, 0.228], ["As", 0.375, 0.625, 0.228], ["As", 0.625, 0.375, 0.228], ["As", 0.875, 0.125, 0.228], ["As", 0.625, 0.875, 0.228], ["As", 0.875, 0.625, 0.228], ["Ga", 0.0, 0.25, 0.1824], ["Ga", 0.25, 0.0, 0.1824], ["Ga", 0.0, 0.75, 0.1824], ["Ga", 0.25, 0.5, 0.1824], ["Ga", 0.5, 0.25, 0.1824], ["Ga", 0.75, 0.0, 0.1824], ["Ga", 0.5, 0.75, 0.1824], ["Ga", 0.75, 0.5, 0.1824], ["As", 0.125, 0.125, 0.1368], ["As", 0.375, 0.375, 0.1368], ["As", 0.125, 0.625, 0.1368], ["As", 0.375, 0.875, 0.1368], ["As", 0.625, 0.125, 0.1368], ["As", 0.875, 0.375, 0.1368], ["As", 0.625, 0.625, 0.1368], ["As", 0.875, 0.875, 0.1368], ["Ga", 0.998, 0.0019, 0.0918], ["Ga", 0.2423, 0.2545, 0.0899], ["Ga", 0.0001, 0.5023, 0.0872], ["Ga", 0.2583, 0.7404, 0.0923], ["Ga", 0.4987, 0.0001, 0.0914], ["Ga", 0.7501, 0.2468, 0.0933], ["Ga", 0.4986, 0.5039, 0.0909], ["Ga", 0.7491, 0.7493, 0.0895], ["As", 0.1219, 0.3721, 0.0382], ["As", 0.3685, 0.1242, 0.0475], ["As", 0.1328, 0.8718, 0.0534], ["As", 0.3753, 0.6192, 0.0406], ["As", 0.6244, 0.3711, 0.0504], ["As", 0.8583, 0.1149, 0.0461], ["As", 0.6174, 0.8739, 0.0439], ["As", 0.8708, 0.629, 0.041], ["Ga", 0.9666, 0.2474, 0.0012], ["Ga", 0.2645, 0.975, 0.0061], ["Ga", 0.0202, 0.7557, 0.004], ["Ga", 0.2783, 0.4693, 0.9919], ["Ga", 0.4979, 0.2471, 0.0062], ["Ga", 0.7139, 0.0132, 0.9958], ["Ga", 0.4784, 0.7722, 0.9961], ["Ga", 0.7552, 0.476, 0.0022], ["O", 0.0758, 0.5261, 0.4983], ["O", 0.8908, 0.1661, 0.7668], ["Be", 0.4734, 0.1001, 0.8107], ["Be", 0.8822, 0.8782, 0.7298], ["O", 0.4471, 0.4159, 0.8044], ["O", 0.4095, 0.6397, 0.7819], ["O", 0.111, 0.0721, 0.7837], ["O", 0.8718, 0.3803, 0.6271], ["O", 0.3606, 0.3762, 0.4805], ["Be", 0.9985, 0.8078, 0.6632], ["O", 0.6121, 0.1406, 0.979], ["O", 0.7454, 0.3887, 0.8923], ["Be", 0.6402, 0.3275, 0.5339], ["Be", 0.8394, 0.6728, 0.5316], ["Be", 0.6969, 0.9782, 0.8964], ["O", 0.5736, 0.9101, 0.8961], ["Be", 0.5029, 0.9506, 0.7775], ["O", 0.2087, 0.7401, 0.5101], ["O", 0.1422, 0.87, 0.8467], ["O", 0.4226, 0.066, 0.5936], ["Be", 0.3143, 0.6043, 0.7507], ["O", 0.3365, 0.3493, 0.8822], ["Be", 0.9577, 0.8463, 0.52], ["Be", 0.8146, 0.4235, 0.85], ["Be", 0.8863, 0.0394, 0.5358], ["O", 0.1579, 0.8753, 0.7602], ["O", 0.1467, 0.0588, 0.6932], ["Be", 0.1259, 0.4543, 0.6557], ["Be", 0.4221, 0.0468, 0.6462], ["O", 0.351, 0.8611, 0.8907], ["Be", 0.6443, 0.1065, 0.6755], ["O", 0.6909, 0.7117, 0.8789], ["O", 0.4583, 0.3477, 0.6436], ["Be", 0.1868, 0.3782, 0.7676], ["Be", 0.0993, 0.6512, 0.5231], ["O", 0.7093, 0.1209, 0.8997], ["Be", 0.3503, 0.9463, 0.93], ["O", 0.0531, 0.3591, 0.6802], ["O", 0.3317, 0.7089, 0.6378], ["Be", 0.8201, 0.689, 0.6091], ["O", 0.392, 0.3491, 0.975], ["O", 0.1537, 0.7049, 0.8931], ["Be", 0.244, 0.1104, 0.9208], ["Be", 0.1288, 0.7736, 0.7313], ["O", 0.3023, 0.2248, 0.6692], ["Be", 0.0279, 0.3977, 0.8151], ["Be", 0.5999, 0.7803, 0.9078], ["O", 0.0471, 0.4247, 0.7641], ["O", 0.2047, 0.0465, 0.5443], ["Be", 0.3614, 0.5308, 0.8092], ["Be", 0.108, 0.9854, 0.5718], ["O", 0.2062, 0.254, 0.7462], ["O", 0.9531, 0.1233, 0.5056], ["Be", 0.6659, 0.8318, 0.7397], ["Be", 0.2914, 0.9869, 0.5816], ["O", 0.2974, 0.5631, 0.853], ["Be", 0.5307, 0.3915, 0.7653], ["Be", 0.1558, 0.1975, 0.787], ["Be", 0.4599, 0.9163, 0.8678], ["Be", 0.9203, 0.8683, 0.6029], ["Be", 0.5251, 0.7052, 0.7804], ["Be", 0.7215, 0.3713, 0.7172], ["O", 0.3771, 0.0887, 0.9148], ["O", 0.0589, 0.5489, 0.8317], ["O", 0.3699, 0.868, 0.4786], ["Be", 0.9665, 0.0526, 0.7731], ["O", 0.9683, 0.7154, 0.5237], ["O", 0.8032, 0.6006, 0.5699], ["O", 0.5173, 0.088, 0.7641], ["Be", 0.3905, 0.6288, 0.6728], ["Be", 0.9176, 0.9932, 0.8564], ["O", 0.6697, 0.4189, 0.6724], ["O", 0.8104, 0.6051, 0.7352], ["Be", 0.4368, 0.2434, 0.6804], ["O", 0.917, 0.3405, 0.4719], ["O", 0.8905, 0.8994, 0.4805], ["O", 0.1347, 0.8105, 0.6802], ["O", 0.6822, 0.7912, 0.6932], ["Be", 0.8942, 0.9166, 0.9394], ["Be", 0.7094, 0.5011, 0.5675], ["O", 0.7071, 0.0028, 0.6537], ["O", 0.9683, 0.7366, 0.6173], ["O", 0.382, 0.8927, 0.9765], ["O", 0.2641, 0.5302, 0.9363], ["O", 0.756, 0.3808, 0.554], ["Be", 0.8035, 0.7858, 0.8705], ["O", 0.7631, 0.9393, 0.9443], ["O", 0.9295, 0.7367, 0.8641], ["O", 0.6779, 0.2245, 0.4994], ["O", 0.2893, 0.64, 0.7064], ["Be", 0.4827, 0.9719, 0.555], ["O", 0.108, 0.5901, 0.655], ["O", 0.4553, 0.9706, 0.8234], ["O", 0.6933, 0.1856, 0.7131], ["O", 0.5426, 0.7091, 0.946], ["O", 0.3616, 0.4869, 0.559], ["Be", 0.6268, 0.1763, 0.9319], ["Be", 0.0405, 0.8182, 0.8759], ["O", 0.9044, 0.3469, 0.8262], ["O", 0.0584, 0.6619, 0.7507], ["O", 0.1788, 0.9541, 0.6113], ["Be", 0.9277, 0.302, 0.6644], ["Be", 0.4396, 0.1893, 0.569], ["Be", 0.2122, 0.2917, 0.8678], ["O", 0.1211, 0.5702, 0.5714], ["O", 0.904, 0.1498, 0.6736], ["Be", 0.1026, 0.5536, 0.7768], ["O", 0.9806, 0.9436, 0.9007], ["O", 0.9544, 0.9441, 0.8086], ["Be", 0.8227, 0.9094, 0.8068], ["O", 0.9808, 0.8953, 0.9757], ["Be", 0.316, 0.8224, 0.5228], ["Be", 0.56, 0.1787, 0.7306], ["Be", 0.786, 0.464, 0.6503], ["O", 0.1112, 0.6512, 0.9775], ["O", 0.2015, 0.0, 0.9486], ["O", 0.5653, 0.4651, 0.5162], ["Be", 0.5556, 0.5759, 0.9399], ["Be", 0.0603, 0.6338, 0.6123], ["Be", 0.839, 0.0341, 0.6539], ["Be", 0.0583, 0.465, 0.5424], ["Be", 0.3983, 0.8269, 0.6463], ["O", 0.6516, 0.4931, 0.9568], ["O", 0.7536, 0.0345, 0.547], ["O", 0.5911, 0.8751, 0.5539], ["Be", 0.8337, 0.1977, 0.7218], ["O", 0.6399, 0.641, 0.7957], ["O", 0.5926, 0.4985, 0.5978], ["Be", 0.7018, 0.6317, 0.8387], ["Be", 0.6149, 0.7493, 0.5325], ["O", 0.241, 0.5061, 0.7742], ["O", 0.9204, 0.2595, 0.9091], ["O", 0.9758, 0.9392, 0.5585], ["O", 0.1615, 0.2021, 0.9], ["O", 0.5498, 0.2722, 0.5695], ["Be", 0.1049, 0.9251, 0.804], ["Be", 0.6533, 0.1056, 0.5215], ["O", 0.7787, 0.8754, 0.7627], ["O", 0.5045, 0.5576, 0.6767], ["Be", 0.1228, 0.9936, 0.7389], ["Be", 0.2092, 0.1873, 0.7018], ["Be", 0.21, 0.6872, 0.6676], ["Be", 0.4316, 0.3613, 0.9265], ["Be", 0.7756, 0.6883, 0.6932], ["O", 0.3738, 0.8757, 0.5629], ["Be", 0.1751, 0.6367, 0.9367], ["O", 0.8581, 0.3417, 0.7125], ["O", 0.4872, 0.4895, 0.9092], ["O", 0.785, 0.8301, 0.5967], ["Be", 0.8751, 0.3645, 0.5768], ["O", 0.4953, 0.3144, 0.7228], ["Be", 0.0591, 0.9961, 0.9514], ["Be", 0.4172, 0.3292, 0.839], ["Be", 0.9332, 0.6625, 0.7328], ["Be", 0.005, 0.0456, 0.6831], ["Be", 0.25, 0.5079, 0.5869], ["Be", 0.0025, 0.2634, 0.5078], ["Be", 0.2064, 0.9402, 0.6606], ["O", 0.9944, 0.3487, 0.5515], ["Be", 0.5275, 0.4182, 0.6828], ["O", 0.7604, 0.6085, 0.649], ["O", 0.8158, 0.5539, 0.8354], ["O", 0.6624, 0.4276, 0.7586], ["Be", 0.7131, 0.9171, 0.5692], ["Be", 0.8404, 0.3512, 0.9272], ["O", 0.946, 0.9474, 0.6461], ["O", 0.5286, 0.8285, 0.6303], ["O", 0.8584, 0.3657, 0.9764], ["Be", 0.3441, 0.5037, 0.8941], ["O", 0.7305, 0.7262, 0.5065], ["Be", 0.6221, 0.4103, 0.9144], ["Be", 0.0359, 0.1989, 0.9193], ["Be", 0.4937, 0.7926, 0.5821], ["O", 0.7836, 0.9174, 0.8563], ["O", 0.5396, 0.2742, 0.9163], ["Be", 0.3176, 0.3326, 0.64], ["Be", 0.2362, 0.8127, 0.8738], ["Be", 0.4489, 0.1815, 0.89], ["Be", 0.5393, 0.3687, 0.604], ["O", 0.3266, 0.248, 0.5509], ["O", 0.4527, 0.2002, 0.8411], ["Be", 0.617, 0.5527, 0.6467], ["Be", 0.3552, 0.3719, 0.5316], ["Be", 0.7145, 0.5543, 0.7666], ["Be", 0.937, 0.6148, 0.8429], ["Be", 0.9868, 0.3826, 0.7229], ["O", 0.8894, 0.1242, 0.8481], ["O", 0.1467, 0.243, 0.4976], ["O", 0.0243, 0.1322, 0.9626], ["O", 0.3473, 0.943, 0.6636], ["O", 0.5093, 0.1238, 0.6752], ["O", 0.5211, 0.0554, 0.5151], ["O", 0.152, 0.3073, 0.8218], ["Be", 0.89, 0.2166, 0.8123], ["Be", 0.2207, 0.1764, 0.5329], ["O", 0.9695, 0.982, 0.7277], ["Be", 0.8288, 0.1761, 0.8866], ["O", 0.5452, 0.8322, 0.7616], ["Be", 0.4946, 0.5421, 0.5549], ["Be", 0.1697, 0.6032, 0.8574], ["O", 0.5145, 0.6791, 0.5521], ["O", 0.9088, 0.7679, 0.7005], ["Be", 0.6461, 0.8663, 0.6536], ["O", 0.2308, 0.4233, 0.6252]]}, "structure_after_r2scan": {"lattice_angstrom": [[11.336, 0.0, 0.0], [0.0, 11.336, 0.0], [0.0, 0.0, 31.081]], "sites_fractional": [["Ga", 0.98, 0.0238, 0.4562], ["Ga", 0.2499, 0.28, 0.4526], ["Ga", 0.9942, 0.4741, 0.4518], ["Ga", 0.2597, 0.7647, 0.4516], ["Ga", 0.4732, 0.9894, 0.4625], ["Ga", 0.7787, 0.2685, 0.4553], ["Ga", 0.496, 0.4619, 0.4632], ["Ga", 0.7841, 0.7874, 0.4546], ["As", 0.1284, 0.3822, 0.4023], ["As", 0.372, 0.1295, 0.4144], ["As", 0.1217, 0.8902, 0.4132], ["As", 0.3839, 0.6187, 0.4158], ["As", 0.6332, 0.3776, 0.4113], ["As", 0.8681, 0.1304, 0.405], ["As", 0.6245, 0.8848, 0.4152], ["As", 0.8796, 0.6283, 0.413], ["Ga", 0.002, 0.2506, 0.3623], ["Ga", 0.2525, 0.0045, 0.3657], ["Ga", 0.0039, 0.7535, 0.3662], ["Ga", 0.2598, 0.5093, 0.3637], ["Ga", 0.5034, 0.2499, 0.3668], ["Ga", 0.7453, 0.9977, 0.3637], ["Ga", 0.5026, 0.7492, 0.3678], ["Ga", 0.7516, 0.5065, 0.3653], ["As", 0.125, 0.125, 0.3192], ["As", 0.375, 0.375, 0.3192], ["As", 0.125, 0.625, 0.3192], ["As", 0.375, 0.875, 0.3192], ["As", 0.625, 0.125, 0.3192], ["As", 0.875, 0.375, 0.3192], ["As", 0.625, 0.625, 0.3192], ["As", 0.875, 0.875, 0.3192], ["Ga", 0.0, 0.0, 0.2736], ["Ga", 0.25, 0.25, 0.2736], ["Ga", 0.0, 0.5, 0.2736], ["Ga", 0.25, 0.75, 0.2736], ["Ga", 0.5, 0.0, 0.2736], ["Ga", 0.75, 0.25, 0.2736], ["Ga", 0.5, 0.5, 0.2736], ["Ga", 0.75, 0.75, 0.2736], ["As", 0.125, 0.375, 0.228], ["As", 0.375, 0.125, 0.228], ["As", 0.125, 0.875, 0.228], ["As", 0.375, 0.625, 0.228], ["As", 0.625, 0.375, 0.228], ["As", 0.875, 0.125, 0.228], ["As", 0.625, 0.875, 0.228], ["As", 0.875, 0.625, 0.228], ["Ga", 0.0, 0.25, 0.1824], ["Ga", 0.25, 0.0, 0.1824], ["Ga", 0.0, 0.75, 0.1824], ["Ga", 0.25, 0.5, 0.1824], ["Ga", 0.5, 0.25, 0.1824], ["Ga", 0.75, 0.0, 0.1824], ["Ga", 0.5, 0.75, 0.1824], ["Ga", 0.75, 0.5, 0.1824], ["As", 0.125, 0.125, 0.1368], ["As", 0.375, 0.375, 0.1368], ["As", 0.125, 0.625, 0.1368], ["As", 0.375, 0.875, 0.1368], ["As", 0.625, 0.125, 0.1368], ["As", 0.875, 0.375, 0.1368], ["As", 0.625, 0.625, 0.1368], ["As", 0.875, 0.875, 0.1368], ["Ga", 0.9989, 0.0012, 0.0911], ["Ga", 0.2438, 0.2517, 0.0905], ["Ga", 1.0, 0.5036, 0.0876], ["Ga", 0.2574, 0.7399, 0.0919], ["Ga", 0.5002, 0.9988, 0.0918], ["Ga", 0.7494, 0.2469, 0.0926], ["Ga", 0.5009, 0.5019, 0.0902], ["Ga", 0.7507, 0.7467, 0.09], ["As", 0.1226, 0.3718, 0.0406], ["As", 0.3686, 0.1193, 0.0479], ["As", 0.1358, 0.8729, 0.0515], ["As", 0.3734, 0.6146, 0.0404], ["As", 0.6274, 0.3718, 0.0475], ["As", 0.8548, 0.1111, 0.0457], ["As", 0.6194, 0.8693, 0.0456], ["As", 0.8717, 0.629, 0.0402], ["Ga", 0.9707, 0.2483, 0.0051], ["Ga", 0.28, 0.9654, 0.0034], ["Ga", 0.0143, 0.762, 0.0025], ["Ga", 0.2774, 0.4598, 0.9931], ["Ga", 0.4961, 0.2434, 0.0067], ["Ga", 0.7091, 0.0058, 0.9951], ["Ga", 0.485, 0.7622, 0.9982], ["Ga", 0.7645, 0.4731, 0.999], ["O", 0.0814, 0.522, 0.4981], ["O", 0.9167, 0.1646, 0.7643], ["Be", 0.4942, 0.0773, 0.8095], ["Be", 0.8899, 0.8682, 0.7298], ["O", 0.4567, 0.3971, 0.8054], ["O", 0.4203, 0.623, 0.7852], ["O", 0.1241, 0.0565, 0.7857], ["O", 0.8795, 0.3702, 0.6267], ["O", 0.3638, 0.3737, 0.4798], ["Be", 0.009, 0.7978, 0.6642], ["O", 0.6005, 0.1272, 0.9809], ["O", 0.7608, 0.3542, 0.8911], ["Be", 0.6461, 0.3208, 0.5338], ["Be", 0.8451, 0.6654, 0.5308], ["Be", 0.6798, 0.9754, 0.8977], ["O", 0.5498, 0.9021, 0.9], ["Be", 0.5082, 0.9302, 0.773], ["O", 0.2127, 0.7367, 0.5098], ["O", 0.1368, 0.8765, 0.8479], ["O", 0.4294, 0.0596, 0.5938], ["Be", 0.3249, 0.5941, 0.7531], ["O", 0.3496, 0.2983, 0.8816], ["Be", 0.9648, 0.8409, 0.52], ["Be", 0.827, 0.4148, 0.8515], ["Be", 0.8912, 0.0335, 0.5363], ["O", 0.1865, 0.8661, 0.7602], ["O", 0.1564, 0.0479, 0.6941], ["Be", 0.1357, 0.4485, 0.6555], ["Be", 0.4343, 0.0378, 0.6458], ["O", 0.3458, 0.8487, 0.8884], ["Be", 0.657, 0.1025, 0.6748], ["O", 0.684, 0.7112, 0.8777], ["O", 0.4639, 0.3397, 0.644], ["Be", 0.1933, 0.3685, 0.7667], ["Be", 0.1049, 0.6466, 0.5225], ["O", 0.6922, 0.1134, 0.9022], ["Be", 0.4123, 0.9289, 0.9251], ["O", 0.0625, 0.3549, 0.6801], ["O", 0.3446, 0.7015, 0.6399], ["Be", 0.8264, 0.6775, 0.6101], ["O", 0.3868, 0.341, 0.9756], ["O", 0.1641, 0.687, 0.8919], ["Be", 0.243, 0.081, 0.9213], ["Be", 0.1521, 0.7612, 0.7319], ["O", 0.3094, 0.2153, 0.6696], ["Be", 0.0358, 0.3916, 0.8147], ["Be", 0.598, 0.7728, 0.9098], ["O", 0.0561, 0.418, 0.7637], ["O", 0.2097, 0.039, 0.5444], ["Be", 0.3692, 0.5108, 0.8113], ["Be", 0.1141, 0.9777, 0.5725], ["O", 0.2101, 0.2429, 0.7465], ["O", 0.9572, 0.1183, 0.5065], ["Be", 0.6714, 0.8205, 0.7355], ["Be", 0.2981, 0.9809, 0.5818], ["O", 0.2991, 0.5354, 0.8545], ["Be", 0.5397, 0.3766, 0.7658], ["Be", 0.1592, 0.1874, 0.7875], ["Be", 0.4505, 0.8912, 0.8619], ["Be", 0.9246, 0.86, 0.6045], ["Be", 0.5366, 0.6876, 0.7805], ["Be", 0.7245, 0.3452, 0.7159], ["O", 0.3787, 0.071, 0.9146], ["O", 0.0622, 0.5447, 0.831], ["O", 0.3732, 0.8656, 0.4784], ["Be", 0.9762, 0.0428, 0.7754], ["O", 0.9737, 0.7099, 0.5241], ["O", 0.8078, 0.5959, 0.5698], ["O", 0.5341, 0.0673, 0.7621], ["Be", 0.4011, 0.624, 0.676], ["Be", 0.8707, 0.0168, 0.8538], ["O", 0.6745, 0.4043, 0.6717], ["O", 0.8221, 0.5945, 0.7358], ["Be", 0.4441, 0.2344, 0.6804], ["O", 0.9217, 0.3364, 0.4717], ["O", 0.8966, 0.8947, 0.481], ["O", 0.1455, 0.8032, 0.6806], ["O", 0.6954, 0.7796, 0.6898], ["Be", 0.8873, 0.929, 0.9355], ["Be", 0.7146, 0.4953, 0.5682], ["O", 0.7198, 0.9995, 0.6536], ["O", 0.9742, 0.7281, 0.6178], ["O", 0.4008, 0.8875, 0.9747], ["O", 0.2499, 0.5192, 0.9384], ["O", 0.7613, 0.3755, 0.5542], ["Be", 0.7908, 0.7918, 0.8668], ["O", 0.7519, 0.929, 0.9431], ["O", 0.9182, 0.7514, 0.8555], ["O", 0.6831, 0.2183, 0.4995], ["O", 0.2982, 0.6417, 0.71], ["Be", 0.4888, 0.9648, 0.5545], ["O", 0.121, 0.5849, 0.6548], ["O", 0.4584, 0.9478, 0.8187], ["O", 0.7047, 0.185, 0.7129], ["O", 0.5515, 0.6995, 0.9484], ["O", 0.3673, 0.479, 0.5588], ["Be", 0.6128, 0.1689, 0.9343], ["Be", 0.9996, 0.8724, 0.8568], ["O", 0.9118, 0.345, 0.824], ["O", 0.0713, 0.6566, 0.7513], ["O", 0.1867, 0.9475, 0.6118], ["Be", 0.9398, 0.297, 0.6638], ["Be", 0.4474, 0.1808, 0.5672], ["Be", 0.2144, 0.2659, 0.8682], ["O", 0.1278, 0.563, 0.5716], ["O", 0.9178, 0.1401, 0.6745], ["Be", 0.1107, 0.5465, 0.7774], ["O", 0.946, 0.9665, 0.8931], ["O", 0.934, 0.955, 0.8126], ["Be", 0.8057, 0.9121, 0.8047], ["O", 0.9715, 0.9016, 0.9731], ["Be", 0.3204, 0.8189, 0.5224], ["Be", 0.5681, 0.1649, 0.7296], ["Be", 0.7936, 0.4498, 0.6519], ["O", 0.099, 0.6538, 0.9761], ["O", 0.1921, 0.9915, 0.954], ["O", 0.5692, 0.4569, 0.5164], ["Be", 0.5603, 0.5664, 0.9392], ["Be", 0.0689, 0.627, 0.6124], ["Be", 0.8511, 0.0276, 0.6541], ["Be", 0.065, 0.4597, 0.5418], ["Be", 0.4123, 0.8198, 0.6467], ["O", 0.6693, 0.491, 0.9505], ["O", 0.7585, 0.0274, 0.5474], ["O", 0.5978, 0.8681, 0.5524], ["Be", 0.8519, 0.1907, 0.7204], ["O", 0.6522, 0.6241, 0.7959], ["O", 0.598, 0.4916, 0.5984], ["Be", 0.7079, 0.6216, 0.8407], ["Be", 0.6198, 0.742, 0.531], ["O", 0.2502, 0.4941, 0.7743], ["O", 0.9206, 0.2266, 0.9068], ["O", 0.9801, 0.932, 0.5598], ["O", 0.1611, 0.1724, 0.8984], ["O", 0.5567, 0.2648, 0.57], ["Be", 0.1576, 0.9253, 0.8037], ["Be", 0.659, 0.0995, 0.5216], ["O", 0.7799, 0.8719, 0.7593], ["O", 0.5128, 0.5484, 0.6791], ["Be", 0.1316, 0.9792, 0.7389], ["Be", 0.2173, 0.1762, 0.7024], ["Be", 0.2219, 0.6818, 0.668], ["Be", 0.4377, 0.3591, 0.928], ["Be", 0.788, 0.6767, 0.693], ["O", 0.3802, 0.8693, 0.5628], ["Be", 0.1656, 0.6292, 0.9367], ["O", 0.867, 0.3352, 0.7107], ["O", 0.4685, 0.4933, 0.9143], ["O", 0.7846, 0.8249, 0.6011], ["Be", 0.8814, 0.3582, 0.5763], ["O", 0.5015, 0.3015, 0.7232], ["Be", 0.0619, 0.0037, 0.9675], ["Be", 0.4326, 0.3047, 0.8385], ["Be", 0.9449, 0.6543, 0.7337], ["Be", 0.0154, 0.034, 0.6846], ["Be", 0.2565, 0.4994, 0.5867], ["Be", 0.0071, 0.2578, 0.5073], ["Be", 0.2177, 0.9322, 0.6608], ["O", 0.0004, 0.344, 0.551], ["Be", 0.5342, 0.4084, 0.6833], ["O", 0.7696, 0.5943, 0.6497], ["O", 0.8237, 0.5474, 0.8444], ["O", 0.6712, 0.4123, 0.7576], ["Be", 0.7182, 0.91, 0.5693], ["Be", 0.8609, 0.328, 0.927], ["O", 0.9554, 0.9377, 0.6477], ["O", 0.5401, 0.8229, 0.6288], ["O", 0.8712, 0.3612, 0.9747], ["Be", 0.342, 0.5244, 0.9006], ["O", 0.7367, 0.72, 0.5062], ["Be", 0.6504, 0.3864, 0.9184], ["Be", 0.0355, 0.17, 0.919], ["Be", 0.5014, 0.7851, 0.5811], ["O", 0.7511, 0.9194, 0.8525], ["O", 0.5561, 0.2881, 0.9239], ["Be", 0.324, 0.323, 0.6402], ["Be", 0.2195, 0.808, 0.8783], ["Be", 0.416, 0.1694, 0.8846], ["Be", 0.5462, 0.3609, 0.6044], ["O", 0.3345, 0.2393, 0.5487], ["O", 0.4761, 0.1767, 0.8401], ["Be", 0.6245, 0.5419, 0.6476], ["Be", 0.3617, 0.3651, 0.5305], ["Be", 0.7226, 0.5394, 0.7646], ["Be", 0.9414, 0.6195, 0.8439], ["Be", 0.9948, 0.3758, 0.7228], ["O", 0.8253, 0.1393, 0.8395], ["O", 0.1509, 0.2353, 0.4969], ["O", 0.0314, 0.1364, 0.9679], ["O", 0.359, 0.9354, 0.6638], ["O", 0.5211, 0.1166, 0.675], ["O", 0.5253, 0.0516, 0.5158], ["O", 0.1549, 0.2942, 0.8226], ["Be", 0.8813, 0.2203, 0.8076], ["Be", 0.2265, 0.1683, 0.5314], ["O", 0.9837, 0.9671, 0.7303], ["Be", 0.795, 0.1925, 0.8829], ["O", 0.5512, 0.811, 0.7577], ["Be", 0.5, 0.5346, 0.5546], ["Be", 0.175, 0.5891, 0.8575], ["O", 0.5205, 0.6716, 0.5513], ["O", 0.9192, 0.7573, 0.701], ["Be", 0.6676, 0.8543, 0.6485], ["O", 0.2379, 0.4139, 0.6249]]}, "definitions": "The barrier for holes is the channel's valence edge less the insulator's, and that for electrons is the insulator's conduction edge less the channel's. By our own rule, the glass's valence edge passes over one filled level for every 20 anions, which in oxides usually puts it 0.2 to 0.7 eV under the highest, and with nitrogen can put it further. Its conduction edge passes over up to as many empty levels that are spread over fewer than ten atoms.", "run_times": ["r²SCAN and HSE06 on the channel's crystal in our DFT code (8 atoms): 46 s on 16 vCPUs (Intel Xeon).", "melt, quench and vibrations of the glass with PET-MAD, 6 runs (152 atoms): 3,662 to 5,825 s each on 4 vCPUs (AMD EPYC).", "r²SCAN relaxation of the glass in our DFT code, 6 runs (152 atoms): 61 to 230 s each on 16 vCPUs (AMD EPYC, Intel Xeon).", "levels of the glass in our DFT code, once with HSE06 and twice with dielectric-dependent PBE0, 6 runs (152 atoms): 126 to 235 s each on 16 vCPUs (AMD EPYC, Intel Xeon).", "melt and quench of the insulator on the channel with PET-MAD, 10 runs (292 atoms): 819 to 1,853 s each on 16 vCPUs (AMD EPYC, Intel Xeon).", "r²SCAN relaxation of the stack in our DFT code, 10 runs (292 atoms): 144 to 380 s each on 16 vCPUs (AMD EPYC)."]}